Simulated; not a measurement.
{"formula": "YbFe2Si2", "space_group": "I4/mmm", "property": "a calculation that gave no result", "of": {"calculation": "a vacancy", "settings": {"element": "Si"}}, "method": {"name": "a vacancy, for the crystal as relaxed in r²SCAN", "program": "dft"}, "notes": ["The remaining notes are on the crystal's structure and ground state.", "r²SCAN binds trivalent Yb too weakly, by about 0.6 eV for each Yb atom beyond its usual error, and divalent YbCl₂ by 0.4, in our tests against measurement. It also puts Yb's filled 4f levels too high, which narrows the gap of a compound of divalent Yb or closes it.", "r²SCAN can give a metal moments that are too large, or that the real one lacks, and can choose the wrong order."], "caution": "The crystal's structure or ground state is in some doubt; see the notes after the results.", "structure": {"cell": {"a": 3.824, "c": 10.453}, "sites": [["Yb", "2a", 0, 0, 0], ["Fe", "4d", 0, 0.5, 0.25], ["Si", "4e", 0, 0, 0.3861]], "relaxed_in": "r²SCAN", "starting_structure": "a calculated one from the Materials Project"}, "ground_state": {"method": "r²SCAN", "program": "dft", "energy_above_hull_meV_per_atom": 0, "magnetic_order": "ferromagnetic"}, "notes_on_the_results": {"notes": ["The calculation didn't finish.", "The remaining notes are on the crystal's structure and ground state.", "Spin–orbit coupling takes the ground state's density of states at the Fermi level from 0.87 to 1.45 per eV per atom. So large a change may come from a sharp peak, and is then unreliable."]}, "run_times": {"this_calculation": ["The learned potential PET-OMat, relaxations of a supercell with a vacancy (59 atoms, 1 defect position): 29 s on 16 vCPUs (AMD EPYC).", "r²SCAN relaxation in a fixed cell, with its SCF unconverged (59 atoms, 16 k-points, spin-polarised): 12 min on 16 vCPUs (AMD EPYC).", "r²SCAN relaxation in a fixed cell, unfinished (59 atoms, 16 k-points, spin-polarised): 5.0 h on 16 vCPUs (Intel Xeon).", "r²SCAN single point (5 atoms, 2,160 k-points, spin-polarised): 71 s on 16 vCPUs (Intel Xeon).", "r²SCAN single point (5 atoms, 192 k-points, spin-polarised): 21 s on 4 vCPUs (Intel Xeon).", "Together these used 84 vCPU-hours."]}}